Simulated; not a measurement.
{"material": "amorphous Ga₀.₈Hf₀.₂O₁.₆ on monolayer WSe₂", "family": "amorphous insulators on monolayer channels", "design": {"channel": "WSe2", "host": "Ga", "guest": "Hf", "share": 0.2, "nitrogen": 0}, "what": "one periodic stack of amorphous Ga₀.₈Hf₀.₂O₁.₆ and monolayer WSe₂, with two interfaces", "formula": "Ga44Hf11W12H8O92Se24", "method": "A stack is periodic, with one perfect trigonal prismatic sheet of 12 formula units between the two faces of a film of the insulator. The film was melted and quenched alone by the learned potential PET-MAD, with every mass set to 25 u, and four hydrogens on each face, which extra anions balance (two H₂O in an oxide). Restraints kept it within 21 Å, the anions apart, and each hydrogen on an anion near its face. That potential, with D3's dispersion, laid the sheet on the film and set the stack's height. Then r²SCAN+rVV10 relaxed its atoms for up to about eight steps at Γ, and r²SCAN at one other k-point lined up the sheet and the film's middle by the potentials at their atoms. The insulator's edges are medians over 6 cells of the glass alone, which PET-MAD quenched and r²SCAN relaxed. They are from PBE0 with 1/ε∞ of exact exchange, in one snapshot of PET-MAD's zero-point and 300 K vibrations. The sheet is cut from the 2H crystal, as r²SCAN+rVV10 relaxes that. Its edges are the free sheet's in HSE06, each moved as spin–orbit coupling moves r²SCAN's. The code is our DFT code, but for the crystal, the spin–orbit shifts and the glass's ε∞, which are VASP's.", "check_against_measurements": {"summary": "This method failed its check, against 20 barriers for holes by photoemission on MoS₂ and WS₂ of one or more layers. A change of insulator was 1.31 eV off (root mean square), where 0.5 was allowed and predicting no change gives 1.28. The values were 1.0 eV off, and the worst, one each of TiO₂ and ZnO, 2.5 eV. Three changes of channel on silica were 0.95 eV off, against 0.57. Six conduction edges by internal photoemission were from 0.4 eV too low to 1.4 eV too high. These figures are from before hydrogen was tethered to the anions in the melt. The channel's gap, which the barrier for electrons subtracts, is unchecked, as are the density, the permittivity and the bonds.", "properties": {}}, "caveats": ["The barriers rest on the dipoles of the film's faces, which the potential and the assumed amount of hydrogen set, and the standard errors leave that out. The potential feels no long-range field, and nothing keeps a film unpolarised. So a stack's barriers are for the film's middle, between faces whose own can differ by 2 eV. An insulator that is grown on a sheet may meet it quite differently, and its screening of the sheet's gap isn't included.", "A stack has a gap if r²SCAN gives it over 0.3 eV at its one k-point. The others are averaged in, and the mean is unsound if they are the majority.", "By our own rule, a cell is partly crystallised if its cations' strongest Bragg peak is over half a perfect crystal's. Glassy ones have 0.15 to 0.4 of it, and some lie between.", "The hybrid's gaps of these glasses can miss those of real films by about 2 eV either way. Silica's is 9.9 eV against a measured 8.9 (Afanas'ev and Stesmans, 2000).", "The quick quench leaves defects in some films, such as molecules of water, or silicon with under four anions."], "this_stack": {"electron_barrier_ev": 0.229, "hole_barrier_ev": 3.084, "r2scan_gap_at_one_k_point_ev": 1.971}, "mean_of_all_stacks": {"electron_barrier_ev": -0.047, "hole_barrier_ev": 3.36, "percent_with_a_gap": 100.0}, "partly_crystallised": false, "strongest_bragg_peak_of_the_cations": 0.247, "closest_pair_across_without_hydrogen": {"atoms": "Se–O", "angstrom": 3.01}, "hydrogens_on_no_anion": 0, "oxygens_with_two_or_more_hydrogens": 0, "quench_ps": 15.3, "structure_from_learned_potential": {"lattice_angstrom": [[11.424, 0.0, 0.0], [-5.712, 9.894, 0.0], [0.0, 0.0, 25.223]], "sites_fractional": [["W", 0.18, 0.6696, 0.0657], ["Se", 0.8474, 0.3375, 0.9998], ["Se", 0.8478, 0.3372, 0.1319], ["W", 0.3461, 0.0031, 0.0657], ["Se", 0.0132, 0.6705, 0.0006], ["Se", 0.0137, 0.6704, 0.1319], ["W", 0.1804, 0.1694, 0.0661], ["Se", 0.8467, 0.8367, 0.0004], ["Se", 0.8461, 0.8364, 0.1319], ["W", 0.3464, 0.5032, 0.0652], ["Se", 0.0141, 0.1699, 0.0001], ["Se", 0.014, 0.171, 0.1319], ["W", 0.5139, 0.8365, 0.0659], ["Se", 0.1805, 0.5036, 0.9994], ["Se", 0.1808, 0.5038, 0.1314], ["W", 0.5131, 0.3362, 0.0664], ["Se", 0.1798, 0.003, 0.0], ["Se", 0.1806, 0.0034, 0.1322], ["W", 0.6792, 0.6699, 0.0662], ["Se", 0.3467, 0.3352, 0.0004], ["Se", 0.3467, 0.3375, 0.1317], ["W", 0.8473, 0.0038, 0.0662], ["Se", 0.5139, 0.6707, 0.9999], ["Se", 0.5115, 0.6685, 0.1313], ["W", 0.6816, 0.1714, 0.0658], ["Se", 0.3475, 0.8367, 0.9998], ["Se", 0.3472, 0.8365, 0.1311], ["W", 0.8465, 0.5028, 0.0664], ["Se", 0.5141, 0.1701, 0.0002], ["Se", 0.5131, 0.1691, 0.1317], ["W", 0.0138, 0.8375, 0.0663], ["Se", 0.6788, 0.5026, 0.0008], ["Se", 0.6796, 0.5031, 0.1322], ["W", 0.0139, 0.3375, 0.0657], ["Se", 0.6813, 0.0032, 0.0006], ["Se", 0.6802, 0.005, 0.1312], ["O", 0.4333, 0.4832, 0.33], ["Ga", 0.5117, 0.3679, 0.6741], ["O", 0.1826, 0.9586, 0.4023], ["Ga", 0.9407, 0.544, 0.4194], ["O", 0.6905, 0.2606, 0.247], ["Ga", 0.2298, 0.4687, 0.7981], ["Ga", 0.6993, 0.2121, 0.7195], ["Ga", 0.8569, 0.2095, 0.6017], ["O", 0.3179, 0.6911, 0.4232], ["O", 0.7808, 0.5749, 0.7893], ["Ga", 0.6071, 0.5122, 0.3404], ["Ga", 0.0805, 0.7569, 0.6996], ["O", 0.5711, 0.1751, 0.4611], ["O", 0.8934, 0.9605, 0.4957], ["O", 0.2202, 0.0477, 0.583], ["O", 0.0815, 0.668, 0.5822], ["O", 0.4341, 0.9353, 0.3961], ["Ga", 0.0643, 0.1929, 0.8504], ["Ga", 0.3711, 0.5898, 0.3699], ["O", 0.4692, 0.0659, 0.3124], ["O", 0.5512, 0.0887, 0.6793], ["O", 0.6608, 0.5266, 0.4111], ["Ga", 0.599, 0.5386, 0.5492], ["Ga", 0.8663, 0.8315, 0.3357], ["Hf", 0.0438, 0.4477, 0.6989], ["Ga", 0.2257, 0.5426, 0.4659], ["O", 0.0131, 0.8688, 0.6544], ["O", 0.353, 0.804, 0.6007], ["O", 0.6162, 0.8415, 0.2294], ["Ga", 0.9216, 0.973, 0.6539], ["O", 0.2744, 0.0957, 0.7857], ["Ga", 0.3394, 0.7969, 0.6752], ["O", 0.915, 0.6067, 0.673], ["O", 0.3571, 0.3791, 0.6857], ["Hf", 0.0634, 0.6847, 0.296], ["O", 0.8048, 0.9552, 0.3156], ["Ga", 0.7247, 0.4648, 0.8469], ["O", 0.867, 0.2873, 0.6676], ["O", 0.9239, 0.5189, 0.3463], ["Hf", 0.219, 0.2193, 0.7403], ["Ga", 0.0789, 0.4079, 0.2827], ["O", 0.6485, 0.39, 0.312], ["O", 0.7735, 0.3335, 0.855], ["O", 0.7535, 0.5441, 0.57], ["O", 0.5456, 0.3441, 0.8639], ["Ga", 0.8865, 0.3465, 0.4953], ["O", 0.8649, 0.8203, 0.4102], ["O", 0.6701, 0.7028, 0.509], ["O", 0.2375, 0.8908, 0.6594], ["O", 0.6158, 0.9, 0.7965], ["O", 0.84, 0.6185, 0.886], ["O", 0.9536, 0.4629, 0.7629], ["O", 0.5559, 0.1502, 0.7805], ["Ga", 0.5223, 0.848, 0.4265], ["Hf", 0.5651, 0.1625, 0.8574], ["O", 0.6394, 0.0504, 0.8857], ["Ga", 0.6055, 0.3579, 0.4499], ["O", 0.8736, 0.055, 0.5985], ["O", 0.2852, 0.6008, 0.5334], ["O", 0.5121, 0.3851, 0.5046], ["Hf", 0.343, 0.2157, 0.5406], ["O", 0.4679, 0.7398, 0.6964], ["O", 0.0331, 0.7204, 0.4359], ["O", 0.9639, 0.1753, 0.4015], ["Ga", 0.77, 0.5376, 0.7189], ["O", 0.7035, 0.9807, 0.4073], ["O", 0.2573, 0.8618, 0.4908], ["O", 0.2549, 0.8225, 0.2571], ["O", 0.2764, 0.4318, 0.4337], ["O", 0.1671, 0.652, 0.6952], ["O", 0.2683, 0.3178, 0.5677], ["Ga", 0.5956, 0.0823, 0.5153], ["O", 0.7985, 0.1615, 0.4949], ["O", 0.9711, 0.3732, 0.56], ["O", 0.093, 0.1158, 0.6771], ["O", 0.8279, 0.8445, 0.8082], ["O", 0.4947, 0.569, 0.6011], ["Ga", 0.8457, 0.0604, 0.4544], ["O", 0.4974, 0.2924, 0.6075], ["O", 0.0481, 0.532, 0.252], ["O", 0.2153, 0.1977, 0.882], ["O", 0.1459, 0.3773, 0.736], ["O", 0.0399, 0.121, 0.7828], ["O", 0.6562, 0.3544, 0.7071], ["Ga", 0.7705, 0.881, 0.553], ["O", 0.3201, 0.3679, 0.7988], ["Ga", 0.539, 0.1233, 0.3872], ["O", 0.6918, 0.6907, 0.3167], ["O", 0.0215, 0.8297, 0.5375], ["O", 0.3859, 0.2497, 0.2549], ["O", 0.6382, 0.5702, 0.687], ["O", 0.7971, 0.7902, 0.6094], ["Ga", 0.2363, 0.8207, 0.4198], ["Ga", 0.2274, 0.0425, 0.8561], ["Ga", 0.6245, 0.8054, 0.2982], ["O", 0.6903, 0.179, 0.5772], ["Ga", 0.7958, 0.3479, 0.314], ["Ga", 0.5215, 0.2266, 0.2766], ["O", 0.3419, 0.6419, 0.8111], ["O", 0.2142, 0.1218, 0.4766], ["O", 0.4535, 0.7602, 0.3223], ["Ga", 0.4502, 0.7663, 0.5533], ["Ga", 0.2822, 0.1437, 0.4074], ["Hf", 0.8079, 0.9903, 0.779], ["O", 0.7756, 0.9053, 0.7012], ["Ga", 0.6893, 0.6925, 0.4371], ["O", 0.4193, 0.5058, 0.8997], ["O", 0.9099, 0.2667, 0.3005], ["O", 0.1874, 0.3389, 0.2541], ["O", 0.0394, 0.4662, 0.4536], ["O", 0.8782, 0.0862, 0.8596], ["O", 0.7964, 0.4243, 0.4617], ["O", 0.3818, 0.0599, 0.8828], ["Ga", 0.3961, 0.0562, 0.7421], ["O", 0.5429, 0.6989, 0.4094], ["Hf", 0.0367, 0.8948, 0.4635], ["Ga", 0.4509, 0.7864, 0.771], ["O", 0.4374, 0.0584, 0.5563], ["O", 0.3679, 0.8805, 0.7439], ["O", 0.6084, 0.8344, 0.5909], ["Ga", 0.1915, 0.0307, 0.6543], ["O", 0.0722, 0.8967, 0.8742], ["Ga", 0.9059, 0.3303, 0.8121], ["O", 0.2116, 0.2158, 0.3575], ["Ga", 0.1291, 0.5382, 0.5776], ["O", 0.9731, 0.7914, 0.2972], ["Ga", 0.3769, 0.8755, 0.3171], ["O", 0.2061, 0.7589, 0.3495], ["Ga", 0.5409, 0.156, 0.6154], ["Ga", 0.1389, 0.3129, 0.3906], ["Ga", 0.3125, 0.3182, 0.2989], ["O", 0.1792, 0.4712, 0.6332], ["O", 0.0537, 0.8005, 0.7637], ["O", 0.4659, 0.2448, 0.3929], ["O", 0.5381, 0.8958, 0.499], ["Hf", 0.6201, 0.7293, 0.6587], ["Hf", 0.9389, 0.7698, 0.8237], ["Hf", 0.9142, 0.6942, 0.598], ["Hf", 0.234, 0.8771, 0.5649], ["Ga", 0.819, 0.1125, 0.3497], ["O", 0.0726, 0.3617, 0.8426], ["Ga", 0.3869, 0.3555, 0.8641], ["O", 0.1837, 0.4591, 0.3438], ["O", 0.3466, 0.1536, 0.695], ["O", 0.7177, 0.2037, 0.3629], ["O", 0.8078, 0.1797, 0.7673], ["Ga", 0.3164, 0.4333, 0.6227], ["H", 0.6987, 0.1838, 0.2364], ["H", 0.2849, 0.825, 0.2211], ["H", 0.1622, 0.2863, 0.2218], ["H", 0.7073, 0.8844, 0.2158], ["H", 0.6154, 0.9714, 0.8635], ["H", 0.8112, 0.0911, 0.8825], ["H", 0.4209, 0.5733, 0.8758], ["H", 0.8747, 0.6157, 0.9205]]}, "structure_after_r2scan": {"lattice_angstrom": [[11.424, 0.0, 0.0], [-5.712, 9.894, 0.0], [0.0, 0.0, 25.223]], "sites_fractional": [["W", 0.2195, 0.6881, 0.064], ["Se", 0.8869, 0.3559, 0.9978], ["Se", 0.8865, 0.355, 0.1309], ["W", 0.385, 0.0209, 0.0634], ["Se", 0.0521, 0.6885, 0.9983], ["Se", 0.0532, 0.6891, 0.1306], ["W", 0.2202, 0.188, 0.0644], ["Se", 0.8856, 0.8548, 0.998], ["Se", 0.8863, 0.8548, 0.1313], ["W", 0.3866, 0.5221, 0.064], ["Se", 0.053, 0.1885, 0.9984], ["Se", 0.054, 0.1894, 0.1304], ["W", 0.5532, 0.8546, 0.0644], ["Se", 0.22, 0.5217, 0.9976], ["Se", 0.2203, 0.5227, 0.1304], ["W", 0.5519, 0.3541, 0.0649], ["Se", 0.2183, 0.0213, 0.9977], ["Se", 0.22, 0.0215, 0.1307], ["W", 0.7193, 0.689, 0.0649], ["Se", 0.3863, 0.3542, 0.9985], ["Se", 0.3858, 0.3557, 0.1307], ["W", 0.8872, 0.0212, 0.0648], ["Se", 0.5535, 0.6889, 0.9979], ["Se", 0.5521, 0.6879, 0.1309], ["W", 0.7207, 0.1895, 0.0641], ["Se", 0.3868, 0.8546, 0.9975], ["Se", 0.3861, 0.8552, 0.1298], ["W", 0.886, 0.5211, 0.065], ["Se", 0.5536, 0.189, 0.9978], ["Se", 0.5511, 0.1862, 0.13], ["W", 0.0524, 0.8557, 0.0644], ["Se", 0.7175, 0.5207, 0.9996], ["Se", 0.719, 0.5212, 0.1312], ["W", 0.0532, 0.3563, 0.0643], ["Se", 0.7214, 0.0214, 0.9987], ["Se", 0.7208, 0.023, 0.1298], ["O", 0.4233, 0.476, 0.3303], ["Ga", 0.5037, 0.3647, 0.6742], ["O", 0.1701, 0.9523, 0.4006], ["Ga", 0.9318, 0.5365, 0.4188], ["O", 0.6837, 0.2542, 0.2481], ["Ga", 0.2223, 0.4646, 0.7988], ["Ga", 0.6884, 0.2074, 0.7208], ["Ga", 0.8475, 0.2047, 0.6019], ["O", 0.3049, 0.6878, 0.4253], ["O", 0.7715, 0.5736, 0.7899], ["Ga", 0.5981, 0.5076, 0.3397], ["Ga", 0.0715, 0.7522, 0.7], ["O", 0.5622, 0.1701, 0.4613], ["O", 0.8844, 0.9533, 0.496], ["O", 0.211, 0.0444, 0.5839], ["O", 0.0713, 0.6621, 0.5819], ["O", 0.4241, 0.9301, 0.3969], ["Ga", 0.056, 0.1891, 0.852], ["Ga", 0.3613, 0.5815, 0.371], ["O", 0.4598, 0.059, 0.3128], ["O", 0.5437, 0.0844, 0.6795], ["O", 0.6503, 0.5206, 0.4106], ["Ga", 0.5886, 0.5327, 0.5495], ["Ga", 0.8569, 0.8241, 0.3355], ["Hf", 0.0352, 0.4428, 0.6993], ["Ga", 0.2144, 0.5368, 0.4664], ["O", 0.003, 0.8649, 0.6551], ["O", 0.3431, 0.7992, 0.6003], ["O", 0.5854, 0.8722, 0.2393], ["Ga", 0.914, 0.9702, 0.6545], ["O", 0.2653, 0.0922, 0.7869], ["Ga", 0.3301, 0.7936, 0.6751], ["O", 0.9053, 0.603, 0.6737], ["O", 0.3479, 0.3737, 0.6855], ["Hf", 0.0566, 0.6784, 0.2945], ["O", 0.7978, 0.9498, 0.3163], ["Ga", 0.7195, 0.4634, 0.8477], ["O", 0.8593, 0.2839, 0.6674], ["O", 0.9174, 0.5133, 0.346], ["Hf", 0.2106, 0.2158, 0.7414], ["Ga", 0.0705, 0.4009, 0.2821], ["O", 0.6409, 0.3851, 0.3126], ["O", 0.7661, 0.3306, 0.8551], ["O", 0.7425, 0.5385, 0.5712], ["O", 0.5401, 0.3443, 0.865], ["Ga", 0.8752, 0.338, 0.4946], ["O", 0.8558, 0.8125, 0.4102], ["O", 0.6626, 0.6968, 0.5096], ["O", 0.2267, 0.8851, 0.6587], ["O", 0.6073, 0.8971, 0.796], ["O", 0.8453, 0.6163, 0.8848], ["O", 0.9435, 0.4586, 0.7626], ["O", 0.5467, 0.1464, 0.7818], ["Ga", 0.5104, 0.8403, 0.4266], ["Hf", 0.5587, 0.1611, 0.8592], ["O", 0.6307, 0.0469, 0.8873], ["Ga", 0.5954, 0.3523, 0.4495], ["O", 0.8642, 0.0501, 0.5989], ["O", 0.2741, 0.5955, 0.5338], ["O", 0.5031, 0.3794, 0.5048], ["Hf", 0.3333, 0.2102, 0.5405], ["O", 0.4593, 0.7374, 0.696], ["O", 0.0242, 0.7116, 0.4368], ["O", 0.954, 0.169, 0.4021], ["Ga", 0.7609, 0.5338, 0.72], ["O", 0.6926, 0.9728, 0.4075], ["O", 0.2374, 0.8685, 0.4895], ["O", 0.2509, 0.8108, 0.256], ["O", 0.2674, 0.4295, 0.4328], ["O", 0.1579, 0.6471, 0.6949], ["O", 0.2598, 0.3134, 0.5673], ["Ga", 0.5855, 0.0762, 0.5153], ["O", 0.7875, 0.1531, 0.4947], ["O", 0.9607, 0.3668, 0.5595], ["O", 0.0846, 0.1128, 0.6777], ["O", 0.8204, 0.8422, 0.8087], ["O", 0.4847, 0.5641, 0.6012], ["Ga", 0.8358, 0.052, 0.4543], ["O", 0.4877, 0.2872, 0.6078], ["O", 0.0368, 0.5229, 0.2515], ["O", 0.2101, 0.1984, 0.8827], ["O", 0.1381, 0.3738, 0.7362], ["O", 0.0322, 0.1191, 0.7837], ["O", 0.6473, 0.3507, 0.7079], ["Ga", 0.7628, 0.8759, 0.5533], ["O", 0.3143, 0.3655, 0.7987], ["Ga", 0.5294, 0.1173, 0.3873], ["O", 0.6802, 0.6867, 0.3155], ["O", 0.0115, 0.8255, 0.5397], ["O", 0.3786, 0.2428, 0.2559], ["O", 0.629, 0.5662, 0.6873], ["O", 0.7868, 0.7842, 0.61], ["Ga", 0.2269, 0.8159, 0.4192], ["Ga", 0.2208, 0.0428, 0.8579], ["Ga", 0.615, 0.8048, 0.2993], ["O", 0.6806, 0.1731, 0.5773], ["Ga", 0.7885, 0.3427, 0.3143], ["Ga", 0.515, 0.2209, 0.2771], ["O", 0.3335, 0.6387, 0.8102], ["O", 0.2058, 0.116, 0.4765], ["O", 0.4436, 0.7518, 0.3268], ["Ga", 0.4406, 0.7602, 0.5537], ["Ga", 0.2712, 0.1366, 0.4067], ["Hf", 0.7993, 0.987, 0.7795], ["O", 0.7669, 0.9017, 0.7016], ["Ga", 0.6807, 0.6868, 0.4375], ["O", 0.4095, 0.5076, 0.8984], ["O", 0.9025, 0.2609, 0.3017], ["O", 0.1781, 0.3305, 0.2545], ["O", 0.0285, 0.4559, 0.4528], ["O", 0.8702, 0.0835, 0.8604], ["O", 0.7864, 0.4175, 0.4611], ["O", 0.3751, 0.0585, 0.8832], ["Ga", 0.3858, 0.0522, 0.7443], ["O", 0.5296, 0.6891, 0.4125], ["Hf", 0.0317, 0.8874, 0.4644], ["Ga", 0.4423, 0.7837, 0.7707], ["O", 0.4273, 0.0534, 0.5565], ["O", 0.3582, 0.877, 0.7439], ["O", 0.5994, 0.8292, 0.5907], ["Ga", 0.1823, 0.0266, 0.6553], ["O", 0.0632, 0.899, 0.8746], ["Ga", 0.8984, 0.3273, 0.8124], ["O", 0.2016, 0.2112, 0.3578], ["Ga", 0.1181, 0.532, 0.5779], ["O", 0.9621, 0.7807, 0.2973], ["Ga", 0.3698, 0.8687, 0.3165], ["O", 0.1971, 0.7547, 0.3488], ["Ga", 0.5323, 0.1518, 0.6157], ["Ga", 0.128, 0.3079, 0.3904], ["Ga", 0.3032, 0.3108, 0.2989], ["O", 0.1685, 0.4645, 0.6332], ["O", 0.0481, 0.7982, 0.7643], ["O", 0.4557, 0.2383, 0.3929], ["O", 0.5239, 0.8894, 0.4991], ["Hf", 0.6124, 0.7264, 0.6592], ["Hf", 0.9335, 0.7693, 0.8242], ["Hf", 0.9035, 0.6882, 0.599], ["Hf", 0.2237, 0.8737, 0.5654], ["Ga", 0.81, 0.1066, 0.3499], ["O", 0.0648, 0.3581, 0.8424], ["Ga", 0.3813, 0.3561, 0.865], ["O", 0.1742, 0.4541, 0.3436], ["O", 0.3374, 0.1482, 0.696], ["O", 0.7086, 0.1977, 0.3633], ["O", 0.7998, 0.1769, 0.7674], ["Ga", 0.3065, 0.4277, 0.6228], ["H", 0.6912, 0.1773, 0.2369], ["H", 0.2832, 0.8119, 0.2206], ["H", 0.1535, 0.2788, 0.2218], ["H", 0.6683, 0.9267, 0.22], ["H", 0.6058, 0.9666, 0.8658], ["H", 0.8035, 0.0862, 0.8842], ["H", 0.4154, 0.576, 0.874], ["H", 0.8815, 0.6154, 0.9192]]}, "definitions": "The barrier for holes is the channel's valence edge less the insulator's, and that for electrons is the insulator's conduction edge less the channel's. By our own rule, the glass's valence edge passes over one filled level for every 20 anions, which in oxides usually puts it 0.2 to 0.7 eV under the highest, and with nitrogen can put it further. Its conduction edge passes over up to as many empty levels that are spread over fewer than ten atoms.", "run_times": ["r²SCAN and HSE06 on the channel in our DFT code, 2 runs (3 to 12 atoms): 24 to 45 s each on 16 vCPUs (AMD EPYC, Intel Xeon).", "melt, quench and vibrations of the glass with PET-MAD, 6 runs (117 atoms): 2,492 to 3,789 s each on 4 vCPUs (AMD EPYC).", "r²SCAN relaxation of the glass in our DFT code, 6 runs (117 atoms): 137 to 521 s each on 16 vCPUs (AMD EPYC, Intel Xeon).", "levels of the glass in our DFT code, once with HSE06 and twice with dielectric-dependent PBE0, 6 runs (117 atoms): 489 to 868 s each on 16 vCPUs (AMD EPYC).", "melt and quench of the film with PET-MAD, 16 runs (155 atoms): 986 to 3,348 s each on 4 vCPUs (AMD EPYC, Intel Xeon).", "relaxation of the sheet on the film with PET-MAD and D3, 16 runs (191 atoms): 462 to 905 s each on 4 vCPUs (AMD EPYC, Intel Xeon).", "r²SCAN+rVV10 relaxation of the stack in our DFT code, 16 runs (191 atoms): 114 to 314 s each on 16 vCPUs (AMD EPYC, Intel Xeon)."]}